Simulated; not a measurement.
{"formula": "Ag2VO2(AsO4)", "space_group": "P-1", "property": "point defect", "of": {"defect": "Si on V's site"}, "method": {"name": "r²SCAN supercell at one k-point, searched from several starting structures in PBEsol, relaxed in VASP, given its energies by single points in our DFT code, corrected for its size, and set against HSE06's band edges", "program": "VASP 6.6.1 for the supercells' structures, with our DFT code for their energies, our DFT code for the band edges and the permittivity, and pydefect 0.10.1 for the correction", "known_error": "Twenty-four acceptors' levels were 0.26 eV from measured ones on average, and mostly too deep; formation energies were 0.5 eV off for Schottky and Frenkel pairs, nearly all in halides, and a like calculation of neutral oxygen vacancies was 0.8 eV off. All those tests but the oxygen vacancies' had VASP's energies for the supercells, and not our DFT code's. The cells weren't relaxed again in our DFT code, which would usually change the energies only slightly. A capture's relaxation and emission peak are more sensitive to that."}, "notes": ["Charges from +3 to −1 were calculated, in a supercell of 100 atoms whose images lie 9.8 Å apart. There, at one mean-value k-point, away from Γ, VASP relaxed 14 defect structures with PBEsol, and then, with r²SCAN, the best at each charge that the defect held. A relaxation stops, often at its first step in the second functional, once it is predicted to gain under 4 meV more in the first or 8 meV in the second, and that gain is counted. One that runs out of steps may have up to 50 meV left. The size correction (after Kumagai and Oba) uses a static permittivity of 9 to 27 by axis.", "O₂ is taken as no richer than at 1000 K and 1 bar, and all else is at 0 K.", "The remaining notes are on the crystal's structure and ground state.", "r²SCAN puts Cu's and Ag's filled d levels too high, so such a compound's gap is typically 0.8 to 1.5 eV too narrow, and can close."], "caution": "Some of these results are doubtful; see the notes after them.", "values": {"host_band_gap_eV": 2.91, "stable_charges": [1, 0, -1], "transition_levels": [{"charges": "+1/0", "above_valence_band_eV": null, "below_conduction_band_eV": null}, {"charges": "0/-1", "above_valence_band_eV": 1.32, "below_conduction_band_eV": 1.58}], "formation_energy_with_fermi_level_at_valence_band_top_eV": {"+2": 2.51, "+1": null, "0": 2.65, "-1": 3.97}, "formation_energy_with_fermi_level_in_mid_gap_eV": 2.52, "growth_for_these_energies": {"favours_the_defect": "most", "chemical_potentials_from_elements_at_0_K_eV": {"Si": -6.86, "V": -5.98}, "in_equilibrium_with": ["O₂ gas at 1000 K and 1 bar", "solid AgAsO₃ from the Materials Project", "solid Ag₃AsO₄ (structure by analogy)", "solid AgV₃O₈ from Alexandria", "solid SiO₂ from the Materials Project"]}, "unpaired_electrons": {"+1": null, "0": 1, "-1": 0}, "capture_of_a_carrier": {"charge_before": 0, "captures": "electron", "zero_phonon_line_eV": 1.58, "relaxation_energy_eV": 0.54, "mean_phonon_energy_meV": 62, "huang_rhys_factor": null, "classical_barrier_to_nonradiative_capture_eV": 0.51, "emission_peak_if_radiative_eV": 1.04, "emission_width_at_300_K_eV": 0.47}}, "structure": {"cell": {"a": 6.424, "b": 6.376, "c": 7.098, "alpha": 92.69, "beta": 115.85, "gamma": 89.47}, "sites": [["Ag", "2i", 0.1098, 0.3851, 0.2106], ["Ag", "2i", 0.3136, 0.5956, 0.6514], ["V", "2i", 0.1196, 0.08, 0.7296], ["As", "2i", 0.3461, 0.8504, 0.1906], ["O", "2i", 0.0022, 0.7952, 0.4999], ["O", "2i", 0.1653, 0.9966, 0.2579], ["O", "2i", 0.2103, 0.2685, 0.9083], ["O", "2i", 0.2259, 0.8114, 0.926], ["O", "2i", 0.3963, 0.6191, 0.3075], ["O", "2i", 0.4075, 0.0053, 0.7201]], "relaxed_in": "r²SCAN", "starting_structure": "a calculated one from the Materials Project"}, "ground_state": {"method": "r²SCAN", "program": "our DFT code", "energy_above_hull_meV_per_atom": 1, "magnetic_order": "none"}, "notes_on_the_results": {"notes": ["Aligned by the mean electrostatic potential, HSE06's valence-band top lies 0.77 eV below r²SCAN's, and its conduction-band bottom 0.49 eV above r²SCAN's, whose gap is 1.65 eV with the supercell's settings. Unless it is said below, a deep level stays put while those edges move, so its depth changes by that edge's shift.", "The formation energies and levels are from single points in our DFT code with r²SCAN, at the same k-point, on the structures that VASP relaxed: the perfect cell's and the defect's at charges of +2, +1, 0 and −1, and also as the trapped hole distorts it. The elements' energies are our DFT code's too, as the chemical potentials are. The structures, the spins, the orbitals that decide which states count and the relaxation that follows a capture are VASP's. So are r²SCAN's own gap and band edges above, and the energy by which the perfect crystal traps a carrier, which therefore compares only roughly with the energies here.", "At a charge of −1, it has 6 O at 1.64 to 1.97 Å, where V had 4 O at 1.62 to 1.94 Å, and one Ag atom has moved 0.8 Å towards the defect's site. At a charge of 0, with one unpaired electron and 69% of the atoms' spin on one O and two Ag, it has 6 O at 1.71 to 1.91 Å, where V had 4 O at 1.62 to 1.94 Å, and one Ag atom has moved 1.0 Å towards the defect's site. At a charge of +1, it has 6 O at 1.72 to 1.83 Å, where V had 4 O at 1.62 to 1.94 Å, and lies 0.4 Å off the site, and one O atom has moved 0.8 Å off its site.", "At a charge of 0 the defect can capture an electron from the conduction-band bottom, which frees 1.58 eV. The atoms then move, by 4.1 amu^½ Å in mass-weighted distance, and give 0.54 eV to phonons, so the emission peaks at 1.04 eV. Of that relaxation, 0.22 eV is the correction for the cell's size, mostly for the ions' polarisation beyond it. The motion and its forces are only those within the cell. By the forces that set off that motion, the phonons' mean energy is 62 meV, and so the Huang–Rhys factor is 8.7. That makes the band 0.43 eV wide at half its height in the cold, and 0.47 eV at 300 K. The two states' parabolas cross 0.51 eV up, which is the classical barrier to capture without light. Any error in HSE06's gap passes into these energies. Stiff modes rule the phonons' mean energy, and far softer ones the atoms' motion, so that Huang–Rhys factor can't be trusted. The electron is taken from its band's edge, though by this method it first traps itself in this crystal, by 0.31 eV, which would lower the zero-phonon line by as much. In our tests in GaN, this method's emission peaks were 0.15 to 0.9 eV too low.", "At a charge of +2, where it isn't stable, the last carriers may be the band's own, which only so small a cell holds near the defect. The level (+1/0) lies inside r²SCAN's own valence band, and would leave the gap if it moved with that edge to HSE06's. By this method, the last hole at a charge of +1 is bound hardly more deeply, if at all, than one that traps itself in the perfect crystal, which gains 0.36 eV with its self-interaction avoided. So it may belong or pass to the host, and that charge may not be stable. This Si has no valence electron left to give once the defect's charge is −1, so at +1 the further holes are on the host's atoms. Only the nearest neighbours are listed, so longer bonds may be left out. In such a compound of V, HSE06's gap may be too wide as well as too narrow, and the levels' depths err with it. The edges' error also passes into the formation energies of charged states, and of those with a shallow or localised carrier.", "With two or more holes, this defect may have a lower structure than the search found, since two O atoms can then bond, and not every pair was tried. So the values that this is likeliest to change aren't given, and the others are for the structures that were found.", "The remaining notes are on the crystal's structure and ground state.", "The crystal's relaxation moved far from the starting structure."]}, "run_times": {"this_property": ["Our DFT code, r²SCAN single point (20 atoms, 36 k-points): 11 s on 4 vCPUs (AMD EPYC).", "Our DFT code, HSE06 single point with band energies (20 atoms, 36 k-points, bands at 8 k-points): 3.4 min on 16 vCPUs (AMD EPYC).", "Our DFT code, r²SCAN single point with band energies (20 atoms, 72 k-points, bands at 4 k-points): 10 s on 16 vCPUs (AMD EPYC).", "Our DFT code, r²SCAN DFPT Γ-point phonons, permittivity and Born charges with their ground state (20 atoms, 72 k-points, further k-points of its own for the field's response): 2.2 min on 16 vCPUs (AMD EPYC).", "Our DFT code, r²SCAN DFPT Γ-point phonons with their ground state (20 atoms, 240 k-points): 4.2 min on 16 vCPUs (AMD EPYC).", "pydefect, finite-size charge corrections, 25 runs: 2 to 6 s each on 4 vCPUs (AMD EPYC), summing to 79 s.", "Our DFT code, r²SCAN single point, 6 runs (100 atoms, 1 k-point): from 56 s (charged cell) to 3.8 min (spin-polarised) on 4 vCPUs (Intel Xeon), summing to 10 min.", "Our DFT code, r²SCAN single point with band energies (20 atoms, 72 k-points, bands at 15 k-points): 35 s on 4 vCPUs (Intel Xeon).", "Its runs, timed or not, include those on the perfect crystal, and any on an element, but not those behind its hull of competing phases."]}}